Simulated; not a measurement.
{"material": "amorphous Al₄₈Ba₂₄Si₁₇Ca₁₁ oxide", "family": "silicate glasses and oxynitrides", "design": {"base": "Al", "second": "Si", "second_percent": 17, "third": "Ba", "third_percent": 24, "fourth": "Ca", "fourth_percent": 11, "nitrogen": 0}, "nominal_atomic_percent": {"Al": 19.92, "Ba": 9.96, "Ca": 4.56, "O": 58.51, "Si": 7.05}, "method": "One cell of this glass, which learned potentials quenched from the melt and DFT then relaxed. One cell's values scatter about the glass's. Springs kept the hot anions from pairing. So fast a quench leaves more disorder than a real glass has, and the composition may really crystallise or unmix. VASP then calculated the cells in r²SCAN+rVV10 at one k-point, without spin. A cell counts as relaxed if no force is over 0.15 eV/Å. A learned potential proposes how the ions follow a strain or a field, and directions in which it slides are pinned. That can leave one cell's modulus a fifth too high. The moduli are Voigt's averages, an upper bound. Neighbours are counted within 1.32 times the cation's usual distance to its three nearest anions, and their means are over the cations. The mean bond length averages each kind of bond's median. The formation energy is from the elements' crystals and molecules, whose runs had their own cutoff and k-meshes, with no correction. The electrons' responses are plain r²SCAN's. The spectrum is of independent electrons on a finer mesh, with the empty bands raised by HSE06's shift. Tauc's line is fitted where α is 30,000 to 200,000 per cm, and no gap is given where it ends well below the cells' lowest transitions. The index is at 633 nm, from ε∞ in a finite field, with that spectrum's dispersion.", "check_against_measurements": {"summary": "Against measurements on dense films and bulk glasses of oxides and oxynitrides, this method's mean error, and its root-mean-square error in a change, were: density 1% low and 5% (45 cases); Young's modulus 18% low and 21% (29 cases); index 1% high and 3% (34 cases); dielectric constant κ 3% low and 37% (76 cases); Tauc gap 13% low and 23% (31 cases, and 1 with no value). Over amorphous materials of all sorts, they were 1% high and 2% for 50 bond lengths, and 1% high and 13% for 53 coordination numbers. No formation energy or thermal conductivity was compared.", "properties": {"density": {"bar": "met", "least_change_taken_as_resolved": "12%"}, "Young's modulus": {"bar": "missed, with an error in a change of 21% (23% among films), against a bar of 11% and 64% for predicting no change", "least_change_taken_as_resolved": "26%"}, "refractive index": {"bar": "missed, with an error in a change of 4.1% among films, against a bar of 3.5% and 19% for predicting no change", "least_change_taken_as_resolved": "7%"}, "dielectric constant κ": {"bar": "missed, with an error in a change of 37% (45% among films), against a bar of 15% and 90% for predicting no change", "least_change_taken_as_resolved": "57%"}, "Tauc gap": {"bar": "missed, with an error in a change of 23%, against a bar of 9% and 39% for predicting no change", "least_change_taken_as_resolved": "26%"}, "mean bond length": {"bar": "missed, with an error in a change of 2.7% among films, against a bar of 2% and 22% for predicting no change", "least_change_taken_as_resolved": "4%"}, "mean coordination number": {"bar": "missed, with an error in a change of 13% (15% among films), against a bar of 10% and 69% for predicting no change", "least_change_taken_as_resolved": "17%"}}}, "atoms_in_the_cell": {"Al": 20, "Ba": 10, "Ca": 5, "O": 59, "Si": 7}, "density_g_per_cm3": 3.615, "youngs_modulus_gpa": 82.931, "mean_coordination": 5.095, "mean_bond_length_angstrom": 2.205, "formation_energy_ev_per_atom": -3.245, "static_dielectric_constant": 8.299, "refractive_index": 1.669, "tauc_gap_ev": 5.6, "bulk_modulus_gpa": 67.234, "shear_modulus_gpa": 32.034, "electronic_dielectric_constant": 2.737, "hse06_gap_between_levels_at_gamma_ev": 4.911, "failures": [], "structure_from_the_learned_potential": {"cubic_cell_side_angstrom": 11.464, "positions_angstrom": {"Al": [[3.118, 3.969, 3.855], [2.699, 6.988, 2.363], [9.533, 10.247, 6.451], [1.47, 7.326, 11.15], [3.217, 3.021, 9.206], [10.06, 1.079, 0.348], [10.493, 5.947, 10.15], [10.425, 3.779, 7.59], [10.908, 0.198, 3.127], [10.982, 6.597, 3.422], [3.339, 8.909, 4.363], [11.345, 4.064, 4.829], [3.501, 8.52, 9.077], [0.139, 3.003, 9.699], [3.792, 11.375, 6.046], [4.476, 0.099, 10.61], [4.955, 5.803, 8.951], [0.102, 8.584, 2.077], [8.968, 8.092, 8.442], [7.338, 6.52, 10.425]], "Ba": [[1.333, 10.789, 10.51], [6.558, 9.279, 4.116], [4.982, 8.615, 0.513], [9.368, 9.091, 0.081], [7.178, 4.763, 6.437], [0.738, 7.228, 7.165], [0.913, 3.62, 1.443], [7.732, 3.26, 10.374], [4.646, 4.581, 0.839], [8.2, 5.706, 2.104]], "Ca": [[1.204, 1.854, 6.194], [9.316, 0.951, 8.558], [6.484, 9.863, 8.546], [7.521, 2.113, 2.756], [3.845, 0.719, 2.6]], "O": [[4.357, 7.663, 5.048], [1.064, 7.324, 2.945], [1.9, 8.14, 9.632], [6.994, 0.941, 8.721], [6.041, 8.581, 6.816], [2.118, 11.151, 6.598], [10.546, 7.207, 4.986], [0.702, 8.731, 0.464], [9.18, 0.503, 6.317], [6.083, 0.469, 2.281], [7.885, 6.816, 4.529], [11.257, 9.951, 6.544], [3.413, 8.342, 7.344], [11.172, 4.814, 6.392], [1.792, 2.756, 10.189], [4.449, 1.542, 9.399], [11.018, 4.603, 9.104], [5.448, 2.637, 7.191], [8.797, 3.301, 7.865], [3.176, 5.467, 2.982], [2.906, 2.987, 7.449], [1.712, 9.076, 4.99], [6.495, 6.652, 0.483], [10.386, 2.593, 10.919], [3.369, 0.214, 0.44], [1.524, 3.557, 4.53], [6.129, 11.245, 11.127], [3.363, 2.851, 2.519], [4.889, 6.131, 7.212], [10.802, 4.871, 3.371], [3.528, 8.505, 2.691], [10.569, 2.534, 5.313], [8.899, 5.759, 10.858], [5.046, 0.006, 7.271], [10.304, 11.358, 10.557], [11.156, 1.259, 1.727], [4.062, 4.452, 9.633], [8.323, 0.808, 0.846], [4.66, 7.37, 9.673], [3.652, 1.557, 5.443], [0.602, 0.104, 4.531], [7.672, 8.079, 9.644], [10.912, 10.085, 2.489], [7.929, 2.609, 4.932], [4.123, 10.48, 4.592], [10.407, 7.483, 9.242], [8.886, 7.121, 6.987], [9.352, 0.784, 3.75], [4.287, 4.028, 5.213], [8.821, 9.179, 5.283], [11.321, 2.247, 8.115], [0.37, 5.969, 11.257], [6.625, 5.377, 9.297], [8.885, 9.833, 8.031], [2.873, 6.839, 0.63], [4.116, 10.088, 9.668], [10.145, 7.48, 2.153], [6.966, 3.663, 1.358], [7.323, 9.777, 1.478]], "Si": [[4.069, 2.881, 6.292], [4.735, 7.656, 6.626], [9.008, 7.541, 5.414], [9.197, 1.652, 5.131], [1.034, 10.398, 5.603], [5.573, 1.286, 8.123], [6.973, 11.3, 1.074]]}}, "structure_relaxed_by_dft": {"cubic_cell_side_angstrom": 11.434, "positions_angstrom": {"Al": [[3.116, 3.971, 3.851], [2.695, 6.977, 2.342], [9.513, 10.218, 6.449], [1.485, 7.285, 11.097], [3.205, 3.018, 9.184], [10.025, 1.095, 0.367], [10.471, 5.928, 10.14], [10.373, 3.767, 7.587], [10.867, 0.19, 3.124], [10.945, 6.565, 3.388], [3.349, 8.884, 4.348], [11.292, 4.036, 4.801], [3.494, 8.517, 9.033], [0.131, 2.995, 9.681], [3.791, 11.343, 6.037], [4.438, 0.12, 10.586], [4.947, 5.804, 8.926], [0.101, 8.558, 2.05], [8.953, 8.066, 8.432], [7.317, 6.5, 10.414]], "Ba": [[1.308, 10.752, 10.467], [6.571, 9.289, 4.076], [4.969, 8.611, 0.504], [9.347, 9.084, 0.067], [7.178, 4.755, 6.417], [0.748, 7.149, 7.136], [0.95, 3.605, 1.429], [7.691, 3.247, 10.362], [4.623, 4.582, 0.833], [8.145, 5.682, 2.121]], "Ca": [[1.202, 1.856, 6.181], [9.281, 0.942, 8.554], [6.48, 9.835, 8.539], [7.459, 2.097, 2.769], [3.802, 0.705, 2.605]], "O": [[4.405, 7.654, 5.009], [1.055, 7.291, 2.909], [1.902, 8.082, 9.571], [6.98, 0.948, 8.732], [6.088, 8.558, 6.797], [2.117, 11.126, 6.583], [10.532, 7.185, 4.955], [0.715, 8.686, 0.44], [9.153, 0.499, 6.315], [6.045, 0.445, 2.284], [7.871, 6.781, 4.527], [11.231, 9.901, 6.54], [3.452, 8.365, 7.298], [11.079, 4.781, 6.359], [1.784, 2.737, 10.167], [4.432, 1.556, 9.383], [10.982, 4.59, 9.081], [5.446, 2.644, 7.184], [8.752, 3.277, 7.872], [3.178, 5.462, 2.967], [2.895, 3.007, 7.431], [1.72, 9.036, 4.974], [6.462, 6.627, 0.498], [10.348, 2.605, 10.905], [3.327, 0.231, 0.446], [1.527, 3.586, 4.546], [6.085, 11.217, 11.101], [3.347, 2.845, 2.517], [4.898, 6.122, 7.187], [10.748, 4.838, 3.34], [3.515, 8.497, 2.669], [10.557, 2.484, 5.25], [8.877, 5.745, 10.85], [5.04, 0.009, 7.264], [10.266, 11.35, 10.537], [11.113, 1.283, 1.749], [4.027, 4.468, 9.601], [8.283, 0.818, 0.852], [4.672, 7.384, 9.627], [3.653, 1.56, 5.438], [0.591, 0.086, 4.52], [7.652, 8.055, 9.632], [10.887, 10.071, 2.428], [7.905, 2.599, 4.924], [4.122, 10.457, 4.58], [10.387, 7.463, 9.244], [8.896, 7.098, 6.979], [9.29, 0.734, 3.739], [4.291, 4.036, 5.197], [8.811, 9.154, 5.273], [11.283, 2.239, 8.093], [0.398, 5.919, 11.224], [6.605, 5.356, 9.29], [8.873, 9.809, 8.035], [2.89, 6.822, 0.611], [4.063, 10.086, 9.65], [10.105, 7.462, 2.131], [6.923, 3.636, 1.356], [7.302, 9.742, 1.457]], "Si": [[4.067, 2.891, 6.281], [4.77, 7.649, 6.594], [8.999, 7.518, 5.402], [9.169, 1.625, 5.112], [1.036, 10.354, 5.596], [5.565, 1.291, 8.113], [6.945, 11.269, 1.066]]}}, "run_times": ["melt and quench on the learned potential PET-MAD-S 1.6 (with VASP's single points, to correct its pressure), 6 runs (99 to 101 atoms): 3,459 to 3,649 s each on 4 vCPUs (Intel Xeon).", "r²SCAN+rVV10 relaxation in VASP, 6 runs (99 to 101 atoms): 248 to 755 s each on 16 vCPUs (AMD EPYC, Intel Xeon).", "r²SCAN response to a field in VASP, 4 runs (99 to 101 atoms): 1,194 to 1,779 s each on 16 vCPUs (AMD EPYC, Intel Xeon).", "r²SCAN+rVV10 force constants in VASP, 4 runs (99 to 101 atoms): 480 to 878 s each on 16 vCPUs (AMD EPYC, Intel Xeon).", "r²SCAN+rVV10 elastic constants in VASP, 6 runs (99 to 101 atoms): 699 to 1,155 s each on 16 vCPUs (AMD EPYC, Intel Xeon).", "HSE06 levels in VASP, 4 runs (99 to 101 atoms): 233 to 326 s each on 16 vCPUs (AMD EPYC, Intel Xeon).", "r²SCAN optical spectrum in VASP, 4 runs (99 to 101 atoms): 517 to 792 s each on 16 vCPUs (AMD EPYC, Intel Xeon)."]}